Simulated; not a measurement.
{"formula": "Sr3TiO5", "space_group": "I4/mcm", "property": "electric field gradients and quadrupole couplings", "method": {"name": "r²SCAN", "program": "dft", "known_error": "In our tests on 74 crystals, 83 quadrupole couplings of various elements lay typically 10% from the measured ones, and within 25% four times in five, though small ones can be far off."}, "notes": ["The gradients are for atoms at rest. Vzz is the tensor's principal value of largest size. A coupling is the size of eQVzz/h, for the isotope's tabulated quadrupole moment Q (Stone, IAEA, INDC(NDS)-0833, 2021). A site's number counts its element's sites in the structure's order.", "The remaining notes are on the crystal's structure and ground state.", "In a wide-gap oxide of Ti, V, Nb, Ta, Mo or W, the gap in r²SCAN is typically 0 to 15% below the measured edge of absorption, by our tests."], "structure": {"cell": {"a": 6.897, "c": 11.448}, "sites": [["Sr", "4a", 0, 0, 0.25], ["Sr", "8h", 0.1791, 0.6791, 0], ["Ti", "4b", 0, 0.5, 0.25], ["O", "4c", 0, 0, 0], ["O", "16l", 0.1453, 0.6453, 0.3474]], "relaxed_in": "r²SCAN", "starting_structure": "a calculated one from the Alexandria database"}, "values": {"sites": {"Sr1": {"Vzz_1e21_V_per_m2": -3.67, "asymmetry": 0.0, "isotope": "87Sr", "quadrupole_coupling_size_MHz": 27.0, "highest_NQR_line_MHz": 4.51}, "Sr2": {"Vzz_1e21_V_per_m2": -8.98, "asymmetry": 0.15, "isotope": "87Sr", "quadrupole_coupling_size_MHz": 66.2, "highest_NQR_line_MHz": 11.0}, "Ti": {"Vzz_1e21_V_per_m2": -2.98, "asymmetry": 0.0, "Vzz_axis": "along c", "isotope": "49Ti", "quadrupole_coupling_size_MHz": 17.8, "highest_NQR_line_MHz": 3.81}, "O1": {"Vzz_1e21_V_per_m2": 2.65, "asymmetry": 0.0, "isotope": "17O", "quadrupole_coupling_size_MHz": 1.64, "highest_NQR_line_MHz": 0.493}, "O2": {"Vzz_1e21_V_per_m2": -1.5, "asymmetry": 0.78, "isotope": "17O", "quadrupole_coupling_size_MHz": 0.93, "highest_NQR_line_MHz": 0.255}}}, "ground_state": {"method": "r²SCAN", "program": "dft", "energy_above_hull_meV_per_atom": 64, "magnetic_order": "none"}, "run_times": {"this_property": ["r²SCAN single point with electric field gradients (18 atoms, 144 k-points): 9 s on 4 vCPUs (AMD EPYC)."]}}